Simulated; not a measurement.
{"formula": "ZnTe", "space_group": "F-43m", "property": "point defect", "of": {"defect": "Zn on Te's site"}, "method": {"name": "r²SCAN+rVV10 supercell at one k-point, searched from several starting structures in PBEsol, corrected for its size, and set against HSE06's band edges, with the energies of the states that are stable or nearly so from a larger supercell of 128 atoms", "program": "VASP 6.6.1, with our DFT code for the band edges and the permittivity, and pydefect 0.10.1 for the correction", "known_error": "This sort of defect wasn't checked systematically, but donors' levels deeper than 0.1 eV were 0.4 eV from measured ones on average, and anion vacancies' 0.6 eV; formation energies were 0.5 eV off for Schottky and Frenkel pairs, nearly all in halides, and a like calculation of neutral oxygen vacancies was 0.8 eV off; those tests had no larger supercell."}, "notes": ["Charges from +2 to −4 were calculated, in a supercell of 54 atoms whose images lie 12.9 Å apart. There, at one mean-value k-point, away from Γ, VASP relaxed 20 defect structures with PBEsol, and then, with r²SCAN+rVV10, the best at each charge that the defect held. A relaxation stops, often at its first step in the second functional, once it is predicted to gain under 4 meV more in the first or 8 meV in the second, and that gain is counted. One that runs out of steps may have up to 50 meV left. The size correction (after Kumagai and Oba) uses a static permittivity of 10.3.", "The remaining notes are on the crystal's structure and ground state.", "The gap in r²SCAN+rVV10 is typically 20 to 30% too narrow, by our tests.", "With spin–orbit coupling a gap in r²SCAN+rVV10 is usually too narrow, so it needn't be nearer the real one than the gap without."], "caution": "Some of these results are doubtful; see the notes after them.", "structure": {"cell": {"a": 6.082}, "sites": [["Zn", "4a", 0, 0, 0], ["Te", "4c", 0.25, 0.25, 0.25]], "relaxed_in": "r²SCAN+rVV10", "starting_structure": "a measured one from the Crystallography Open Database"}, "values": {"host_band_gap_eV": 2.32, "stable_charges": [2, 1, 0, -1, -2], "transition_levels": [{"charges": "+2/+1", "above_valence_band_eV": 0.63, "below_conduction_band_eV": 1.69}, {"charges": "+1/0", "above_valence_band_eV": 1.08, "below_conduction_band_eV": 1.24}, {"charges": "0/-1", "above_valence_band_eV": 1.09, "below_conduction_band_eV": 1.23}, {"charges": "-1/-2", "above_valence_band_eV": 1.88, "below_conduction_band_eV": 0.44}], "formation_energy_with_fermi_level_at_valence_band_top_eV": {"+2": 1.25, "+1": 1.88, "0": 2.96, "-1": 4.05, "-2": 5.93, "-3": 8.7, "-4": 10.98}, "formation_energy_with_fermi_level_in_mid_gap_eV": 2.89, "growth_for_these_energies": {"favours_the_defect": "most", "chemical_potentials_from_elements_at_0_K_eV": {"Zn": 0.0, "Te": -1.07}, "in_equilibrium_with": ["elemental Zn"]}, "opposite_growth": {"chemical_potentials_from_elements_at_0_K_eV": {"Zn": -1.07, "Te": 0.0}, "in_equilibrium_with": ["elemental Te"], "adds_to_formation_energy_eV": 2.13}, "unpaired_electrons": {"+2": 0, "+1": 1, "0": 0, "-1": 1, "-2": 0}, "capture_of_a_carrier": {"charge_before": 0, "captures": "electron", "zero_phonon_line_eV": 1.23, "relaxation_energy_eV": 0.82, "mean_phonon_energy_meV": 9, "huang_rhys_factor": 88.6, "classical_barrier_to_nonradiative_capture_eV": 0.05, "emission_peak_if_radiative_eV": null, "emission_width_at_300_K_eV": null}}, "ground_state": {"method": "r²SCAN+rVV10", "program": "our DFT code", "energy_above_hull_meV_per_atom": 0, "magnetic_order": "none"}, "notes_on_the_results": {"notes": ["Aligned by the mean electrostatic potential, HSE06's valence-band top lies 0.26 eV below r²SCAN+rVV10's, and its conduction-band bottom 0.22 eV above r²SCAN+rVV10's, whose gap is 1.84 eV with the supercell's settings. These values leave out spin–orbit coupling, which narrows the ground state's gap by 0.28 eV. Unless it is said below, a deep level stays put while those edges move, so its depth changes by that edge's shift.", "With r²SCAN+rVV10, VASP also relaxed the states that are stable or nearly so in a larger supercell, of 128 atoms whose images lie 17.2 Å apart, and corrected them likewise. That changed their energies by +0.05 eV at +2, +0.11 eV at +1, +0.25 eV at 0, +0.09 eV at −1, +0.14 eV at −2 and +0.18 eV at −3. The results include those changes, while the structures, the relaxation that follows a capture and any other state's energy are the first cell's. Counting from the valence-band top, the first cell alone gave (+2/+1) at 0.57 eV; (+1/0) at 0.94 eV; (0/−1) at 1.25 eV; (−1/−2) at 1.83 eV. A still larger cell might move (+1/0), (0/−1) and the formation energy by up to as much again, either way.", "At a charge of −2, it has 4 Zn at 2.29 to 2.50 Å, where Te had 4 Zn at 2.63 Å, and lies 0.5 Å off the site, and one Zn atom has moved 1.1 Å off its site. At a charge of −1, with one unpaired electron and 62% of the atoms' spin on three Zn, it has 4 Zn at 2.39 to 2.57 Å, where Te had 4 Zn at 2.63 Å, and lies 0.4 Å off the site, and one Zn atom has moved 1.3 Å off its site. At a charge of 0, it has 2 Zn at 2.37 Å, where Te had 4 Zn at 2.63 Å. At a charge of +1, with one unpaired electron and 64% of the atoms' spin on three Zn, it has 2 Zn at 2.52 Å, where Te had 4 Zn at 2.63 Å, and lies 0.3 Å off the site. At a charge of +2, it has 3 Zn at 2.73 to 2.86 Å, where Te had 4 Zn at 2.63 Å, and lies 1.0 Å off the site.", "At a charge of −4 it or the atoms near it can rearrange, but the best such structure that was found misses being stable by 0.41 eV where it comes nearest: it has 4 Zn at 2.41 to 2.47 Å and 1 Te at 2.92 Å, where Te had 4 Zn at 2.63 Å, and lies 1.4 Å off the site, and one Zn atom has moved 1.6 Å towards the defect's site.", "At a charge of 0 the defect can capture an electron from the conduction-band bottom, which frees 1.23 eV. The atoms then move, by 17.4 amu^½ Å in mass-weighted distance, and give 0.82 eV to phonons, so the emission peaks at 0.41 eV. Of that relaxation, 0.07 eV is the correction for the cell's size, mostly for the ions' polarisation beyond it. The motion and its forces are only those within the cell. By the forces that set off that motion, the phonons' mean energy is 9 meV, and so the Huang–Rhys factor is 89. That makes the band 0.21 eV wide at half its height in the cold, and 0.49 eV at 300 K. The two states' parabolas cross 0.05 eV up, which is the classical barrier to capture without light. Any error in HSE06's gap passes into these energies. Stiff modes rule the phonons' mean energy, so the Huang–Rhys factor is a lower bound. By these energies so much of what the capture frees goes to phonons that it would hardly give light, so its peak and width are only for information. In our tests in GaN, this method's emission peaks were 0.15 to 0.9 eV too low.", "These further numbers aren't settled. At a charge of −1 the search for a trapped hole found one that is bound by 1.82 eV, but only 20% of it lies on its leading atom. The distortion that traps the hole costs 0.24 eV, so that its light would peak at 0.26 eV.", "The size correction reaches 2.8 eV in the first supercell, so the energy at a charge of −3 and −4 is less sure. The charge 0 is stable by only 0.01 eV, which is within this method's error, so it may not be stable at all. Only the nearest neighbours are listed, so longer bonds may be left out."]}, "run_times": {"this_property": ["Our DFT code, r²SCAN single point, 2 runs (2 atoms): 4 s (6×6×6 k-mesh) and 5 s (9×9×9 k-mesh) on 4 vCPUs (AMD EPYC).", "Our DFT code, r²SCAN single point with band energies, 3 runs (2 atoms): from 3 s (6×6×6 k-mesh, bands at 9 k-points) to 4 s (6×6×6 k-mesh, bands at 45 k-points) on 4 vCPUs (AMD EPYC), summing to 10 s.", "Our DFT code, HSE06 single point with band energies (2 atoms, 6×6×6 k-mesh, bands at 3 k-points): 14 s on 16 vCPUs (AMD EPYC).", "Our DFT code, r²SCAN DFPT Γ-point phonons, permittivity and Born charges with their ground state (2 atoms, 7×7×7 k-mesh, 7×7×7 k-mesh for the density and further k-points of its own for the field's response): 13 s on 4 vCPUs (AMD EPYC).", "pydefect, finite-size charge corrections, 36 runs: 2 to 3 s each on 4 vCPUs, summing to 82 s.", "Its runs, timed or not, include those on the perfect crystal, and any on an element, but not those behind its hull of competing phases."]}}